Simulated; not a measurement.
{"series": "Loss of X from CoX2 as a radical, in the gas", "what_changes": "the ligand X", "about": "These values are gathered from the members' own records, and the series may have further members that aren't given here. A pair of members is compared in the methods that have both. The methods disagree on it if two put it in opposite orders, each by more than any stated margin, and it's otherwise too close to tell if one is within that margin. Signs are counted likewise. A percentage is null where the mean size is within the margin. Agreement between methods doesn't show that they're right.", "quantities": [{"quantity": "the reaction's enthalpy at 298 K, in kJ/mol", "methods_and_checks": ["Single points, in Gaussian bases, on PBE0-D3(BJ) structures, with shared vibrational and spin–orbit terms. CCSD(T) is in a triple-zeta basis, with MP2's correction to quadruple zeta. A member may never have been made. The check that follows covers only the members that are marked as within it. On 30 measured transition metals' bond enthalpies (nearly all to F, Cl or methyl, and none of them to Zr or Hf), ωB97M-V is off by a mean of 18 kJ/mol (4.8%), and passes the marks that were set beforehand."], "members": [{"member": "CoCp2 (X = Cp)", "note": "ωB97M-V's reaction energy is 65 kJ/mol below CCSD(T)'s 428 (both electronic), so the main value is unsure. In ωB97M-V the quartet of CoCp2 is only 11 kJ/mol higher, which is too little to be sure of its spin. CCSD(T) is unsure for CoCp2, whose T1 diagnostic is 0.043. The DFT code warned of CoCp in CCSD(T) (reference not lowest), so that method's value is less sure. Its own record has more doubts.", "ωB97M-V": 347.8, "PBE0-D3(BJ)": 346.0, "r²SCAN-D4": 388.4, "ωB97M(2)": 456.6, "CCSD(T)": 413.0}, {"member": "Co(MeCp)2 (X = MeCp, methylcyclopentadienyl)", "note": "ωB97M-V's reaction energy is 73 kJ/mol below CCSD(T)'s 434 (both electronic), so the main value is unsure. In ωB97M-V the quartet of Co(MeCp)2 is only 19 kJ/mol higher, which is too little to be sure of its spin. CCSD(T) is unsure for Co(MeCp)2, whose T1 diagnostic is 0.041. The DFT code warned of Co(MeCp) in CCSD(T) (reference not lowest), so that method's value is less sure. Its own record has more doubts.", "ωB97M-V": 348.6, "PBE0-D3(BJ)": 346.2, "r²SCAN-D4": 388.9, "ωB97M(2)": 466.1, "CCSD(T)": 421.1}, {"member": "Co(EtCp)2 (X = EtCp, ethylcyclopentadienyl)", "note": "The reaction energy by ωB97M(2) lies 78 kJ/mol outside the range of ωB97M-V, PBE0-D3(BJ) and r²SCAN-D4. Either side may be wrong, as where one determinant describes a species badly. In ωB97M-V the quartet of Co(EtCp)2 is only 18 kJ/mol higher, which is too little to be sure of its spin.", "ωB97M-V": 352.4, "PBE0-D3(BJ)": 348.1, "r²SCAN-D4": 389.2, "ωB97M(2)": 467.6}, {"member": "Co(iPrCp)2 (X = iPrCp, isopropylcyclopentadienyl)", "note": "The reaction energy by ωB97M(2) lies 78 kJ/mol outside the range of ωB97M-V, PBE0-D3(BJ) and r²SCAN-D4. Either side may be wrong, as where one determinant describes a species badly. In ωB97M-V the quartet of Co(iPrCp)2 is only 19 kJ/mol higher, which is too little to be sure of its spin.", "ωB97M-V": 356.4, "PBE0-D3(BJ)": 351.3, "r²SCAN-D4": 392.6, "ωB97M(2)": 470.9}, {"member": "Co(C5Me5)2 (X = C5Me5, pentamethylcyclopentadienyl)", "note": "The reaction energy by ωB97M(2) lies 90 kJ/mol outside the range of ωB97M-V, PBE0-D3(BJ) and r²SCAN-D4. Either side may be wrong, as where one determinant describes a species badly. The methods disagree on the spin of Co(C5Me5): the quintet is lower in PBE0-D3(BJ) and r²SCAN-D4. Every value is for the triplet.", "ωB97M-V": 378.9, "PBE0-D3(BJ)": 367.7, "r²SCAN-D4": 407.2, "ωB97M(2)": 497.4}, {"member": "CoF2 (X = F)", "note": "It's within the check. ωB97M-V's reaction energy is 34 kJ/mol below CCSD(T)'s 559 (both electronic), so the main value is unsure. In ωB97M-V, CoF is a mixture of spins (⟨S²⟩ is 2.33, against 2.00 for a pure triplet), and its energy isn't corrected for that. The DFT code warned of CoF2 in CCSD(T) (reference not lowest), so that method's value is less sure. CCSD(T) is unsure for CoF, whose T1 diagnostic is 0.103. Its own record has more doubts.", "ωB97M-V": 519.8, "PBE0-D3(BJ)": 521.8, "r²SCAN-D4": 528.8, "ωB97M(2)": 517.0, "CCSD(T)": 554.3}, {"member": "CoCl2 (X = Cl)", "note": "It's within the check. CCSD(T) is unsure for CoCl, whose T1 diagnostic is 0.065.", "ωB97M-V": 410.1, "PBE0-D3(BJ)": 417.9, "r²SCAN-D4": 425.8, "ωB97M(2)": 404.0, "CCSD(T)": 427.7}, {"member": "CoBr2 (X = Br)", "note": "It's within the check. ωB97M-V's reaction energy is 32 kJ/mol below CCSD(T)'s 391 (both electronic), so the main value is unsure. CCSD(T) is unsure for CoBr, whose T1 diagnostic is 0.050.", "ωB97M-V": 337.9, "PBE0-D3(BJ)": 356.5, "r²SCAN-D4": 366.4, "ωB97M(2)": 344.9, "CCSD(T)": 370.0}, {"member": "CoI2 (X = I)", "note": "It's within the check. ωB97M-V's reaction energy is 37 kJ/mol below CCSD(T)'s 333 (both electronic), so the main value is unsure. CoI2 has a degenerate ground state, whose spin–orbit lowering (about 6 kJ/mol to first order) is treated only roughly, and may be missed in part or wholly. Every method shares that error. CoI has a degenerate ground state, whose spin–orbit lowering (about 9 kJ/mol to first order) is treated only roughly, and may be missed in part or wholly. Every method shares that error. CCSD(T) is unsure for CoI, whose T1 diagnostic is 0.042.", "ωB97M-V": 261.8, "PBE0-D3(BJ)": 285.6, "r²SCAN-D4": 294.9, "ωB97M(2)": 275.4, "CCSD(T)": 298.7}, {"member": "Co(OAc)2 (X = OAc, acetato)", "note": "ωB97M-V's reaction energy is 39 kJ/mol below CCSD(T)'s 528 (both electronic), so the main value is unsure. The DFT code warned of Co(OAc)2 in CCSD(T) (reference not lowest), so that method's value is less sure. The DFT code warned of Co(OAc) in CCSD(T) (excited root, other roots), so that method's value is less sure. The DFT code warned of OAc in CCSD(T) (other roots, reference not lowest), so that method's value is less sure.", "ωB97M-V": 478.3, "PBE0-D3(BJ)": 463.1, "r²SCAN-D4": 447.9, "ωB97M(2)": 467.1, "CCSD(T)": 517.6}, {"member": "Co(acac)2 (X = acac, acetylacetonato)", "ωB97M-V": 439.8, "PBE0-D3(BJ)": 443.5, "r²SCAN-D4": 434.2, "ωB97M(2)": 424.8}, {"member": "Co(tfac)2 (X = tfac, trifluoroacetylacetonato)", "ωB97M-V": 443.8, "PBE0-D3(BJ)": 446.2, "r²SCAN-D4": 436.7, "ωB97M(2)": 427.6}, {"member": "Co(hfac)2 (X = hfac, hexafluoroacetylacetonato)", "ωB97M-V": 450.2, "PBE0-D3(BJ)": 451.9, "r²SCAN-D4": 441.9, "ωB97M(2)": 433.7}, {"member": "Co(thd)2 (X = thd, 2,2,6,6-tetramethyl-3,5-heptanedionato)", "ωB97M-V": 454.2, "PBE0-D3(BJ)": 456.0, "r²SCAN-D4": 445.2, "ωB97M(2)": 438.7}, {"member": "Co(acnac)2 (X = acnac, 4-methylamino-3-penten-2-onato)", "note": "The methods disagree on the spin of Co(acnac)2: the doublet is lower in ωB97M(2). Every value is for the quartet.", "ωB97M-V": 427.0, "PBE0-D3(BJ)": 429.4, "r²SCAN-D4": 419.6, "ωB97M(2)": 413.5}, {"member": "Co(nacnac)2 (X = nacnac, N,N'-dimethyl-2,4-pentanediiminato)", "ωB97M-V": 426.0, "PBE0-D3(BJ)": 428.5, "r²SCAN-D4": 418.1, "ωB97M(2)": 411.7}, {"member": "Co(Me-amd)2 (X = Me-amd, N,N'-dimethylacetamidinato)", "note": "The methods disagree on the spin of Co(Me-amd)2: the doublet is lower in r²SCAN-D4 and ωB97M(2). Every value is for the quartet.", "ωB97M-V": 395.8, "PBE0-D3(BJ)": 393.0, "r²SCAN-D4": 382.7, "ωB97M(2)": 389.3}, {"member": "Co(iPr-fmd)2 (X = iPr-fmd, N,N'-diisopropylformamidinato)", "ωB97M-V": 403.1, "PBE0-D3(BJ)": 400.1, "r²SCAN-D4": 388.7, "ωB97M(2)": 396.5}, {"member": "Co(iPr-amd)2 (X = iPr-amd, N,N'-diisopropylacetamidinato)", "ωB97M-V": 412.6, "PBE0-D3(BJ)": 408.5, "r²SCAN-D4": 396.4, "ωB97M(2)": 404.1}, {"member": "Co(guan)2 (X = guan, N,N'-diisopropyl-2-dimethylamidoguanidinato)", "note": "The methods disagree on the spin of Co(guan)2: the doublet is lower in ωB97M(2). Every value is for the quartet.", "ωB97M-V": 413.1, "PBE0-D3(BJ)": 407.3, "r²SCAN-D4": 394.7, "ωB97M(2)": 401.7}, {"member": "Co(triaz)2 (X = triaz, 1,3-diisopropyltriazenido)", "note": "The methods disagree on the spin of Co(triaz)2: the doublet is lower in r²SCAN-D4 and ωB97M(2). Every value is for the quartet.", "ωB97M-V": 383.5, "PBE0-D3(BJ)": 367.2, "r²SCAN-D4": 350.4, "ωB97M(2)": 372.4}, {"member": "Co(dmae)2 (X = dmae, 2-dimethylaminoethoxo)", "note": "The reaction energy by ωB97M(2) lies 40 kJ/mol outside the range of ωB97M-V, PBE0-D3(BJ) and r²SCAN-D4. Either side may be wrong, as where one determinant describes a species badly.", "ωB97M-V": 473.0, "PBE0-D3(BJ)": 442.5, "r²SCAN-D4": 463.2, "ωB97M(2)": 513.0}, {"member": "Co(dmap)2 (X = dmap, 1-dimethylamino-2-propoxo)", "note": "The reaction energy by ωB97M(2) lies 40 kJ/mol outside the range of ωB97M-V, PBE0-D3(BJ) and r²SCAN-D4. Either side may be wrong, as where one determinant describes a species badly.", "ωB97M-V": 477.0, "PBE0-D3(BJ)": 446.8, "r²SCAN-D4": 466.5, "ωB97M(2)": 516.7}, {"member": "Co(dmamp)2 (X = dmamp, 1-dimethylamino-2-methyl-2-propoxo)", "note": "The reaction energy by ωB97M(2) lies 39 kJ/mol outside the range of ωB97M-V, PBE0-D3(BJ) and r²SCAN-D4. Either side may be wrong, as where one determinant describes a species badly.", "ωB97M-V": 478.0, "PBE0-D3(BJ)": 446.5, "r²SCAN-D4": 464.7, "ωB97M(2)": 517.0}, {"member": "Co(mmp)2 (X = mmp, 1-methoxy-2-methyl-2-propoxo)", "note": "The methods disagree on the spin of Co(mmp)2: the broken-symmetry doublet (a mixture of spins, with ⟨S²⟩ = 0.89 in ωB97M-V) is lower in r²SCAN-D4 and ωB97M(2). Every value is for the quartet. In ωB97M-V, Co(mmp) is a mixture of spins (⟨S²⟩ is 2.18, against 2.00 for a pure triplet), and its energy isn't corrected for that. The methods disagree on the spin of Co(mmp): the quintet is lower in PBE0-D3(BJ). Every value is for the triplet.", "ωB97M-V": 449.5, "PBE0-D3(BJ)": 433.8, "r²SCAN-D4": 427.4, "ωB97M(2)": 445.3}, {"member": "Co(dmp)2 (X = dmp, 3-dimethylaminopropyl)", "note": "The reaction energy by ωB97M(2) lies 45 kJ/mol outside the range of ωB97M-V, PBE0-D3(BJ) and r²SCAN-D4. Either side may be wrong, as where one determinant describes a species badly. The methods disagree on the spin of Co(dmp)2: the quartet is lower in PBE0-D3(BJ). Every value is for the doublet.", "ωB97M-V": 308.9, "PBE0-D3(BJ)": 287.7, "r²SCAN-D4": 305.0, "ωB97M(2)": 353.6}], "agreement": {"margin": 4.0, "all methods": {"on_each_member's_sign": {"agree": 26, "disagree": 0}, "on_each_pair's_order": {"agree": 209, "disagree": 87, "too_close_to_tell": 29}}, "PBE0-D3(BJ) against ωB97M-V": {"on_each_member's_sign": {"agree": 26, "disagree": 0}, "on_each_pair's_order": {"agree": 289, "disagree": 12, "too_close_to_tell": 24}, "mean_difference": -5.17, "mean_absolute_difference_as_percent_of_the_mean_size": 2.5, "mean_absolute_difference_in_changes_between_members_as_percent_of_their_mean_size": 21.8}, "r²SCAN-D4 against ωB97M-V": {"on_each_member's_sign": {"agree": 26, "disagree": 0}, "on_each_pair's_order": {"agree": 281, "disagree": 19, "too_close_to_tell": 25}, "mean_difference": 1.46, "mean_absolute_difference_as_percent_of_the_mean_size": 4.7, "mean_absolute_difference_in_changes_between_members_as_percent_of_their_mean_size": 37.1}, "ωB97M(2) against ωB97M-V": {"on_each_member's_sign": {"agree": 26, "disagree": 0}, "on_each_pair's_order": {"agree": 235, "disagree": 69, "too_close_to_tell": 21}, "mean_difference": 23.0, "mean_absolute_difference_as_percent_of_the_mean_size": 8.6, "mean_absolute_difference_in_changes_between_members_as_percent_of_their_mean_size": 73.8}, "CCSD(T) against ωB97M-V": {"on_each_member's_sign": {"agree": 7, "disagree": 0}, "on_each_pair's_order": {"agree": 20, "disagree": 0, "too_close_to_tell": 1}, "mean_difference": 42.6, "mean_absolute_difference_as_percent_of_the_mean_size": 11.0, "mean_absolute_difference_in_changes_between_members_as_percent_of_their_mean_size": 21.1}}}, {"quantity": "the length of the bond that breaks, in Å", "methods_and_checks": ["Relaxed in PBE0-D3(BJ), in the DFT code. On 33 measured gas-phase bond lengths, PBE0-D3(BJ) is off by a mean of 0.009 Å (0.5%), and passes the marks that were set beforehand."], "members": [{"member": "CoF2 (X = F)", "PBE0-D3(BJ)": 1.731}, {"member": "CoCl2 (X = Cl)", "PBE0-D3(BJ)": 2.078}, {"member": "CoBr2 (X = Br)", "PBE0-D3(BJ)": 2.216}, {"member": "CoI2 (X = I)", "PBE0-D3(BJ)": 2.408}]}]}